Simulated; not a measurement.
{"material": "amorphous Ge₂₂Te₇₀Se₈", "family": "selector and phase-change alloys", "design": {"base": "Te", "second": "Se", "second_percent": 8, "third": "Ge", "third_percent": 22, "fourth": null, "fourth_percent": 0}, "nominal_atomic_percent": {"Ge": 22.0, "Se": 8.0, "Te": 70.0}, "method": "One cell of this glass, which learned potentials quenched from the melt and DFT then relaxed. One cell's values scatter about the glass's. The melts were cooled under a load, which was chosen to bring six trial glasses near their measured densities. So fast a quench leaves more disorder than a real glass has, and the composition may really crystallise or unmix. VASP then calculated the cells in r²SCAN+rVV10 at one k-point, without spin. A cell counts as relaxed if no force is over 0.15 eV/Å. A learned potential proposes how the ions follow a strain or a field, and directions in which it slides are pinned. That can leave one cell's modulus a fifth too high. The moduli are Voigt's averages, an upper bound. Neighbours are counted within 0.4 Å of the sum of their covalent radii but not across four-membered rings, and their means are over the atoms. The mean bond length averages each kind of bond's median. The formation energy is from the elements' crystals and molecules, whose runs had their own cutoff and k-meshes, with no correction. The electrons' responses are plain r²SCAN's. The spectrum is of independent electrons on a finer mesh, with the empty bands raised by HSE06's shift. Tauc's line is fitted where α is 100,000 to 400,000 per cm. The index is at 1550 nm, from that spectrum alone. The index leaves out the defects' absorption, below the Tauc gap or under 0.25 eV in r²SCAN. A nearly gapless cell's index can be a fifth from the others'.", "check_against_measurements": {"summary": "Against measurements on chalcogenide films and glasses, this method's mean error, and its root-mean-square error in a change, were: density 3% low and 4% (32 cases, and 1 with no value); Young's modulus 14% low and 20% (32 cases); index 7% high and 11% (18 cases); dielectric constant κ 4% high and 24% (8 cases, and 2 with no value); Tauc gap 22% low and 29% (27 cases). Over amorphous materials of all sorts, they were 1% high and 2% for 50 bond lengths, and 1% high and 13% for 53 coordination numbers. Between like materials the Tauc gap did no better than predicting no change. There were too few cases to judge dielectric constant κ. No formation energy or thermal conductivity was compared.", "properties": {"density": {"bar": "met", "least_change_taken_as_resolved": "10%"}, "Young's modulus": {"bar": "missed, with an error in a change of 20%, against a bar of 13% and 44% for predicting no change", "least_change_taken_as_resolved": "22%"}, "refractive index": {"bar": "missed, with an error in a change of 11%, against a bar of 3.5% and 22% for predicting no change", "least_change_taken_as_resolved": "13%"}, "mean bond length": {"bar": "missed, with an error in a change of 2.7% among films, against a bar of 2% and 22% for predicting no change", "least_change_taken_as_resolved": "4%"}, "mean coordination number": {"bar": "missed, with an error in a change of 13% (15% among films), against a bar of 10% and 69% for predicting no change", "least_change_taken_as_resolved": "17%"}}, "failed": {"Tauc gap, between like materials": "an error in a change of 29%, against a bar of 9% and 24% for predicting no change"}}, "atoms_in_the_cell": {"Ge": 22, "Se": 8, "Te": 70}, "density_g_per_cm3": 5.386, "youngs_modulus_gpa": 18.765, "mean_coordination": 2.54, "mean_bond_length_angstrom": 2.669, "formation_energy_ev_per_atom": 0.043, "bulk_modulus_gpa": 15.817, "shear_modulus_gpa": 7.205, "failures": [], "structure_from_the_learned_potential": {"cubic_cell_side_angstrom": 14.937, "positions_angstrom": {"Ge": [[13.94, 5.753, 8.115], [14.715, 7.131, 13.507], [4.925, 12.804, 11.282], [12.089, 8.171, 3.479], [6.642, 5.688, 9.013], [10.266, 1.473, 8.13], [6.702, 9.173, 9.822], [1.033, 13.448, 4.154], [12.268, 3.334, 3.273], [5.527, 1.421, 5.141], [12.743, 14.843, 8.75], [0.568, 12.179, 7.801], [8.856, 2.859, 11.196], [12.794, 11.389, 5.425], [13.9, 10.634, 13.409], [2.558, 7.007, 8.145], [8.0, 13.381, 2.334], [10.466, 8.373, 5.356], [14.177, 8.388, 10.086], [11.048, 0.797, 1.531], [1.449, 4.71, 10.579], [8.015, 11.892, 12.142]], "Se": [[12.318, 2.244, 9.087], [6.619, 12.908, 4.303], [12.968, 6.174, 10.219], [11.099, 14.443, 7.05], [0.203, 7.807, 7.652], [12.868, 8.529, 12.799], [13.254, 1.736, 1.776], [13.304, 11.263, 7.764]], "Te": [[3.855, 0.219, 13.984], [11.172, 7.822, 7.732], [8.827, 0.494, 10.077], [5.513, 6.893, 11.002], [11.096, 3.159, 12.542], [0.371, 14.733, 8.356], [10.402, 5.543, 13.735], [1.541, 1.251, 0.204], [10.557, 13.536, 2.965], [5.374, 0.743, 8.904], [1.746, 10.851, 9.756], [6.874, 3.075, 12.774], [9.096, 4.835, 9.487], [7.466, 11.42, 0.671], [8.702, 8.714, 13.412], [12.745, 11.405, 0.731], [4.784, 11.843, 0.998], [5.65, 7.215, 2.088], [4.198, 10.039, 3.077], [0.801, 3.906, 8.166], [11.671, 13.612, 10.847], [0.569, 6.366, 4.114], [1.787, 1.011, 4.088], [8.423, 6.919, 4.609], [0.747, 8.291, 0.682], [10.833, 0.159, 13.915], [6.662, 14.292, 12.478], [10.749, 8.825, 1.346], [7.912, 0.458, 5.608], [4.816, 3.907, 8.336], [8.191, 11.927, 9.336], [4.504, 3.368, 0.849], [1.521, 7.261, 11.443], [14.002, 4.722, 14.245], [7.617, 5.865, 12.996], [9.749, 2.762, 2.618], [6.97, 4.849, 1.412], [3.198, 5.329, 14.116], [8.926, 2.945, 6.458], [13.436, 13.807, 4.594], [9.628, 6.298, 2.051], [1.537, 10.243, 13.785], [2.16, 11.75, 5.782], [3.333, 7.09, 5.515], [6.823, 7.632, 7.344], [11.984, 5.211, 6.507], [5.339, 12.887, 8.713], [10.175, 10.986, 5.248], [13.332, 2.771, 5.516], [3.019, 4.356, 4.972], [2.572, 13.546, 12.061], [4.643, 7.679, 14.528], [3.762, 3.592, 10.915], [10.678, 10.648, 10.222], [5.642, 10.494, 12.221], [7.191, 0.727, 1.427], [10.573, 12.274, 14.129], [6.631, 10.391, 4.439], [9.287, 8.27, 10.739], [3.73, 9.53, 8.279], [14.164, 9.607, 4.104], [2.337, 4.946, 2.193], [14.132, 12.457, 11.534], [4.555, 0.701, 2.808], [14.9, 13.93, 0.344], [0.366, 3.144, 12.364], [5.868, 4.025, 5.201], [13.141, 5.865, 2.541], [3.556, 0.802, 6.746], [1.478, 12.249, 1.875]]}}, "structure_relaxed_by_dft": {"cubic_cell_side_angstrom": 15.098, "positions_angstrom": {"Ge": [[14.004, 5.87, 8.166], [14.876, 7.466, 13.524], [5.118, 12.836, 11.334], [12.341, 8.299, 3.555], [6.721, 5.564, 9.19], [10.212, 1.421, 8.226], [6.859, 9.261, 9.792], [1.03, 13.659, 4.259], [12.444, 3.433, 3.229], [5.564, 1.325, 5.247], [12.819, 15.012, 8.787], [0.542, 12.337, 7.882], [8.851, 2.834, 11.366], [12.993, 11.58, 5.435], [14.219, 11.001, 13.455], [2.46, 7.149, 8.297], [8.068, 13.491, 2.274], [10.684, 8.536, 5.39], [14.293, 8.547, 10.103], [11.131, 0.884, 1.562], [1.345, 4.778, 10.743], [8.129, 11.698, 12.236]], "Se": [[12.317, 2.247, 9.084], [6.645, 13.054, 4.235], [13.044, 6.363, 10.279], [11.081, 14.496, 7.231], [0.126, 7.921, 7.68], [13.093, 8.946, 12.812], [13.381, 1.765, 1.77], [13.436, 11.441, 7.796]], "Te": [[4.157, 14.957, 14.15], [11.291, 7.994, 7.793], [8.834, 0.467, 10.255], [5.785, 6.947, 11.178], [10.996, 3.066, 12.838], [0.293, 14.906, 8.379], [10.273, 5.745, 13.543], [1.848, 1.159, 0.003], [10.616, 13.8, 3.01], [5.587, 0.635, 8.883], [1.796, 11.028, 9.806], [6.811, 3.045, 12.909], [9.165, 4.687, 9.543], [7.682, 11.347, 0.766], [8.841, 8.603, 13.527], [13.068, 11.628, 0.669], [4.992, 11.73, 1.01], [5.603, 7.197, 2.274], [4.42, 10.061, 3.225], [0.679, 3.988, 8.332], [11.956, 13.699, 10.917], [0.503, 6.441, 4.15], [1.792, 1.043, 4.176], [8.607, 7.144, 4.58], [0.806, 8.611, 0.534], [10.88, 0.164, 14.11], [6.882, 14.155, 12.717], [11.107, 9.053, 1.387], [8.036, 0.39, 5.464], [4.841, 3.763, 8.696], [8.446, 11.97, 9.465], [4.359, 3.294, 0.882], [1.518, 7.377, 11.45], [13.671, 5.212, 14.036], [7.436, 5.833, 13.537], [9.937, 3.026, 2.479], [6.785, 4.714, 1.461], [2.959, 5.418, 14.51], [9.109, 2.821, 6.285], [13.565, 14.007, 4.581], [9.595, 6.732, 1.906], [1.672, 10.541, 13.83], [2.133, 11.907, 5.864], [3.264, 7.033, 5.671], [6.859, 7.42, 7.435], [12.052, 5.337, 6.547], [5.617, 12.911, 8.774], [10.387, 11.166, 5.301], [13.287, 2.831, 5.565], [3.173, 4.281, 5.229], [2.782, 13.79, 11.994], [4.673, 7.63, 14.852], [3.657, 3.682, 11.245], [10.883, 10.716, 10.497], [5.618, 10.464, 12.245], [7.141, 0.618, 1.336], [10.801, 12.436, 14.375], [6.834, 10.529, 4.527], [9.376, 8.346, 10.774], [3.634, 9.636, 8.229], [14.405, 9.733, 4.224], [2.335, 4.975, 2.436], [14.508, 12.939, 11.718], [4.52, 0.697, 2.873], [0.098, 14.116, 0.475], [0.267, 3.466, 12.722], [6.008, 3.928, 5.55], [13.263, 5.997, 2.513], [3.593, 0.707, 6.884], [1.609, 12.458, 2.022]]}}, "run_times": ["melt and quench on a learned NEP in LAMMPS, and an anneal on PET-MAD-S 1.6, 6 runs (100 atoms): 876 to 1,317 s each on 4 vCPUs (AMD EPYC).", "r²SCAN+rVV10 relaxation in VASP, 6 runs (100 atoms): 559 to 3,362 s each on 16 vCPUs (AMD EPYC, Intel Xeon).", "r²SCAN response to a field in VASP, 2 runs (100 atoms): 2,641 to 7,321 s each on 16 vCPUs (AMD EPYC, Intel Xeon).", "r²SCAN+rVV10 force constants in VASP, 2 runs (100 atoms): 724 to 790 s each on 16 vCPUs (AMD EPYC, Intel Xeon).", "r²SCAN+rVV10 elastic constants in VASP, 6 runs (100 atoms): 749 to 2,024 s each on 16 vCPUs (AMD EPYC, Intel Xeon).", "HSE06 levels in VASP, 4 runs (100 atoms): 170 to 327 s each on 16 vCPUs (AMD EPYC, Intel Xeon).", "r²SCAN optical spectrum in VASP, 4 runs (100 atoms): 660 to 1,162 s each on 16 vCPUs (AMD EPYC).", "r²SCAN response to a field in VASP, with no result, 2 runs: 168 to 171 s each on 16 vCPUs (AMD EPYC)."]}